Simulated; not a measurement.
{"formula": "AgAlSe2", "space_group": "P3m1", "property": "band gap", "method": {"name": "HSE06, without phonons or spin–orbit coupling, but for the values that name the coupling", "program": "dft", "known_error": "In our tests on 80 compounds of Cu or Ag, HSE06 missed the measured gap by 0.35 eV on average, and was usually too narrow."}, "notes": ["HSE06's band edges were sought on its k-mesh, at points where the ground state's bands lie at or near their edges, and where its own levels pointed to a narrower gap. So a place that symmetry doesn't fix is usually taken from those bands, and is only rough.", "Coordinates of k are in the reciprocal axes of the conventional cell."], "values": {"band_gap_eV": 1.85, "gap_type": "indirect", "valence_top_at": "near k = (0, 0.14, 0.08)", "conduction_bottom_at": "Γ", "least_direct_gap_eV": 1.98, "least_direct_gap_at": "Γ", "band_gap_with_spin_orbit_eV": 1.83}, "measured": ["Measured on AgAlSe2 (chalcopyrite, I-42d): band gap 2.55 eV.", "Measured on AgAlSe2 (I-42d): band gap 2.55 eV.", "Measured on AgAlSe2 (I-42d): band gap 2.7 eV (powder, diffuse reflectance)."], "structure": {"cell": {"a": 3.724, "c": 7.131}, "sites": [["Ag", "1a", 0, 0, 0], ["Al", "1b", "1/3", "2/3", 0.4596], ["Se", "1a", 0, 0, 0.6438], ["Se", "1c", "2/3", "1/3", 0.2499]], "relaxed_in": "r²SCAN", "starting_structure": "a calculated one from the Alexandria database"}, "ground_state": {"method": "r²SCAN", "program": "dft", "energy_above_hull_meV_per_atom": 96, "band_gap_eV": 1.47, "magnetic_order": "none"}, "notes_on_the_results": {"notes": ["At their nearest, the two edges' k-points lie 0.28 Å⁻¹ apart.", "The gap with spin–orbit coupling is HSE06's, less the 0.02 eV that the coupling takes from the gap in r²SCAN on this structure.", "The remaining notes are on the crystal's structure and ground state.", "The crystal lies 96 meV per atom above another structure of this formula, a measured one (COD 1509160) in space group I-42d."]}, "run_times": {"this_property": ["HSE06 single point with band energies (4 atoms, 196 k-points, bands at 6 k-points): 21 s on 16 vCPUs (AMD EPYC).", "r²SCAN+SOC single point with band energies (4 atoms, 144 k-points, with a search for the band edges over many further k-points): 8 s on 16 vCPUs (AMD EPYC).", "Together these used 7.7 vCPU-minutes.", "Of these, the runs added for a study of the band edges with spin–orbit coupling (methods run: r²SCAN+SOC) used 2.1 vCPU-minutes.", "A calculation may also rest on runs that weren't added for it."]}}